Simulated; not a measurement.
{"step": "Hf(CH3)2* → Hf(CH3)* + CH3*", "face": "HfN(100)", "about": "Part of a network of reactions for the thermal atomic layer deposition of HfN on itself. The slab was cut from the crystal at rev-vdW-DF2's lattice (a = 4.529 Å), and is 6.9 Å thick, with its lowest 50% of atoms held and Hf and N outermost. In rev-vdW-DF2 it had the lowest surface energy of 6 endings with the film's own formula, of 6 low-index faces that aren't polar, each in its smallest cell. In rev-vdW-DF2's tests of this slab with Cl, CO and an adatom, a finer k-mesh than the energies' moved an energy of adsorption by up to 0.02 eV (1.1%), a wider cell (where the site was the same) by 0.01 eV (0.6%), and more held layers by 0.07 eV (3.0%), where the percentages are of those energies' mean size. Its low work function can bring the program's warning of density in the vacuum, but 7.5 Å more vacuum moved the energies of NH₃, NH₂ and Br by at most 0.001 eV (0.1% of their binding). Vibrations are taken on a rigid slab, so by the reduced mass the stretch of a bond to one of its N, other than H's, can be a quarter or more too low.", "method": "Plane-wave PAW DFT in our DFT code. rev-vdW-DF2 made the structures and vibrations, from starts that learned potentials proposed, and r²SCAN+rVV10, optB88-vdW and RPBE are single points on those structures. optB88-vdW is close kin to rev-vdW-DF2, so their agreement shows little, and RPBE has no dispersion, so it binds large fragments too weakly. A star marks what is adsorbed. Each fragment is alone in its cell on a clean face, where a film that grows is crowded and rough. Energies are electronic, with no zero-point energy unless they say so. The slab is Hf40N40, with its lowest 40 atoms held, in a cell of 1.03 nm² by 22.5 Å, with a dipole correction. Its k-mesh is 2×2 shifted for structures and 3×3 for energies, which are extrapolated from a Gaussian smearing of 0.2 eV. Each energy had a search for lower electronic states. rev-vdW-DF2's also tested for a magnet, and the other methods have spin only where it found one. Wavenumbers are with the slab held still, so by the reduced mass the stretch of a bond to one of its atoms is too low, by up to about half where that atom is much the lighter. Reactants and products are each at their lowest found, and apart, from runs that aren't among those timed here. Atoms count as bonded within 1.22 times the sum of their covalent radii plus 0.1 Å, and hollows of different stacking aren't told apart.", "search": "The learned potential PET-MAD began 18 scans and 40 guesses with the bonds half made, and refined the lowest, which it also tried at 24 other places. Another learned potential climbed from 32 copies of the lowest tops. DFT tried 2 of the lowest paths, and a lower one may exist. Moves between sites and conformers are taken to be faster than the step. One calculator jumped between all these structures, which is the likely cause of any warning on its trajectory's energy.", "known_errors": ["Against 15 barriers of small molecules on Ru, Rh, Ir and NiAl, derived from measurements (three are those of functionals that match molecular beams, one of them RPBE), the mean absolute error was 0.41 eV (46% of the mean size) in rev-vdW-DF2, 0.50 (55%) in r²SCAN+rVV10, 0.35 (39%) in optB88-vdW and 0.16 (18%) in RPBE. On average rev-vdW-DF2 put the 7 from the gas 0.56 eV (77%) too low, the 5 splittings on the surface 0.29 eV (31%) too low and the 3 recombinations 0.28 eV (22%) too high. In rev-vdW-DF2, 29 differences between them of over 0.2 eV (0.87 on average) were 58% off, and 86% had the right sign. So rev-vdW-DF2 missed our pass mark (0.2 eV and 25%, with differences under 50% off and 85% right in sign). RPBE met it. Trends between faces are barely tested. No measured case had a halogen, a precursor or a large ligand, or was on Mo or a silicide.", "In all 26 whole reactions that were checked against tabulated enthalpies (of metal halides, carbonyls and RuO₄), all four methods put the way from the gaseous precursor to the film too far uphill, by a mean 1.6 to 1.9 eV a molecule (47% to 57% of the mean size). Their spread doesn't show this error, and how it's shared among the steps is unknown.", "A random 162 steps were searched again on PET-MAD alone, about three times as hard and from another seed. In rev-vdW-DF2 its top was over 0.1 eV lower (about 14% of a typical barrier) in 24, and that much higher in 11. Only 10 of the lower ones were converged saddles that lead to the products, and those were at most 0.5 eV lower.", "As a test of the program alone, VASP made r²SCAN+rVV10 single points on the same structures for 1099 steps of smaller fragments without spin. Its barriers differed from our DFT code's by a mean 0.004 eV (0.6% of their mean size), and by at most 0.03."], "outcome": "The top is a saddle that was converged on DFT's forces, with a negative curvature along its mode. DFT relaxations from its two sides gave the structures before and after it. Those could stop at 0.05 eV/Å, so either may be a shelf and no true minimum.", "top_above_the_reactants_eV": {"rev-vdW-DF2": 1.33, "r²SCAN+rVV10": 1.37, "optB88-vdW": 1.27, "RPBE": 1.32, "range": "0.10 eV, 8% of their mean size (0.10 eV without RPBE)"}, "reaction_energy_eV": {"rev-vdW-DF2": 0.91, "r²SCAN+rVV10": 0.81, "optB88-vdW": 0.82, "RPBE": 0.66, "range": "0.25 eV, 31% of their mean size (0.10 eV without RPBE)", "signs": "agree"}, "rates": {"about": "By transition-state theory, at kT/h over the highest in free energy of the top and the two sides, with no tunnelling, diffusion or count of equivalent paths. Where two fragments meet, a constant is per site, and is to be multiplied by both coverages. The adsorbate's atoms vibrate harmonically on a rigid slab, with imaginary modes and those under 50 cm⁻¹ raised to that, which understates the entropy of what is loosely bound.", "°C": [200, 300, 400], "forward": {"rev-vdW-DF2_zero_point_change_to_the_top_eV": -0.01, "rev-vdW-DF2_prefactor_over_the_top_at_300_°C_per_s": "6.3e+12", "log10_rate_constant_per_s": {"rev-vdW-DF2": [-1.3, 1.2, 3.0], "r²SCAN+rVV10": [-1.7, 0.8, 2.6], "optB88-vdW": [-0.7, 1.7, 3.4], "RPBE": [-1.2, 1.3, 3.0], "range": [1.0, 0.9, 0.8], "range_without_RPBE": [1.0, 0.9, 0.8]}}, "backward": {"rev-vdW-DF2_zero_point_change_to_the_top_eV": -0.01, "rev-vdW-DF2_prefactor_over_the_top_at_300_°C_per_s": "7.8e+11", "log10_rate_constant_per_s": {"rev-vdW-DF2": [7.6, 8.4, 8.9], "r²SCAN+rVV10": [6.0, 7.0, 7.8], "optB88-vdW": [7.2, 8.0, 8.6], "RPBE": [5.0, 6.2, 7.1], "range": [2.6, 2.2, 1.8], "range_without_RPBE": [1.6, 1.4, 1.1]}}}, "in_rev-vdW-DF2": {"apart": {"Hf(CH3)2*": "Hf to 4 Hf and 1 N; C to 1 Hf (×2)", "Hf(CH3)*": "Hf to 4 Hf and 1 N; C to 1 Hf", "CH3*": "C to 1 Hf"}, "along_the_path": {"before": {"eV_against_the_top_on_the_structures_mesh": -1.31, "parting_Hf1–C2_Å": 2.27, "bonded": "Hf to 4 Hf and 1 N; C to 1 Hf (×2)"}, "top": {"eV_against_the_top_on_the_structures_mesh": 0.0, "parting_Hf1–C2_Å": 3.83, "bonded": "Hf to 4 Hf and 1 N; C to 2 Hf; C to 1 Hf"}, "after": {"eV_against_the_top_on_the_structures_mesh": -0.44, "parting_Hf1–C2_Å": 4.92, "bonded": "Hf to 4 Hf and 1 N; C to 1 Hf (×2)"}}, "at_the_top": {"bonds_to_the_slab_Å": {"Hf1–N(s)": [2.1], "Hf1–Hf(s)": [3.06, 3.08, 3.1, 3.12], "C2–Hf(s)": [2.48, 2.64], "C6–Hf(s)": [2.52]}, "own_bonds_Å": {"C2–H3": 1.1, "C2–H4": 1.13, "C2–H5": 1.11, "Hf1–C6": 2.2, "C6–H7": 1.11, "C6–H8": 1.12, "C6–H9": 1.12}, "bader_charge_e": -0.57, "bader_charges_e": {"Hf1": 0.71, "C2": -0.5, "H3": -0.03, "H4": -0.07, "H5": -0.04, "C6": -0.61, "H7": 0.02, "H8": -0.02, "H9": -0.03}, "work_function_eV": {"clean": 2.87, "with_it": 2.97}, "d_band_centre_of_the_bonded_atoms_when_clean_eV": 1.44, "largest_move_of_a_slab_atom_Å": 0.23, "wavenumbers_cm-1": "201i 70 78 124 147 154 194 252 291 330 347 364 494 504 574 1127 1131 1340 1352 1356 1386 2719 2739 2805 2884 2916 2972", "structure_Å": "Hf1 0.00 0.00 2.04; C2 -3.79 0.56 2.09; H3 -3.55 -0.32 2.71; H4 -4.87 0.82 2.29; H5 -3.29 1.45 2.54; C6 1.94 -0.93 2.49; H7 2.92 -1.40 2.27; H8 2.18 -0.03 3.13; H9 1.39 -1.67 3.12; Hf(s) -2.18 1.04 0.06; Hf(s) -1.07 -2.00 -0.04; Hf(s) 0.95 2.12 -0.02; Hf(s) 2.04 -0.96 -0.02; N(s) -0.05 0.06 -0.06; Hf(s) -5.03 0.09 -0.01"}}, "run_times": ["a search for a fragment's poses with the learned potential PET-MAD (89 atoms): 538 s on 16 vCPUs (AMD EPYC).", "a search for a step's saddles with the learned potential PET-MAD (89 atoms): 1,106 s on 16 vCPUs (AMD EPYC).", "rev-vdW-DF2 search for a saddle and its ends in our DFT code, with the learned potential PET-MAD choosing the steps (89 atoms): 822 s on 16 vCPUs (AMD EPYC).", "rev-vdW-DF2 relaxation of a slab in our DFT code (80 atoms): 41 s on 16 vCPUs (AMD EPYC).", "rev-vdW-DF2 single point on a slab in our DFT code, with a search for lower electronic states, 3 runs (80 to 89 atoms): 29 to 853 s each on 16 vCPUs (AMD EPYC).", "r²SCAN+rVV10 single point on a slab in our DFT code, with a search for lower electronic states, 2 runs (80 to 89 atoms): 399 to 546 s each on 16 vCPUs (Intel Xeon).", "optB88-vdW single point on a slab in our DFT code, with a search for lower electronic states, 2 runs (80 to 89 atoms): 151 to 164 s each on 16 vCPUs (Intel Xeon).", "RPBE single point on a slab in our DFT code, with a search for lower electronic states, 2 runs (80 to 89 atoms): 51 to 86 s each on 16 vCPUs (AMD EPYC, Intel Xeon).", "searches for saddles and their ends with a learned potential, and not DFT (89 atoms): 23 s on one shared H100.", "rev-vdW-DF2 force constants of an adsorbate by finite differences in our DFT code, 2 runs (89 atoms): 631 to 1,793 s each on 16 vCPUs (AMD EPYC, Intel Xeon)."]}